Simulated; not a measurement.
{"formula": "Ti(SeO3)2", "space_group": "P2_1/c", "property": "point defect", "of": {"defect": "V on Ti's site"}, "method": {"name": "r²SCAN supercell at one k-point, searched from several starting structures in PBEsol, relaxed in VASP, given its energies by single points in our DFT code, corrected for its size, and set against HSE06's band edges", "program": "VASP 6.6.1 for the supercells' structures, with our DFT code for their energies, our DFT code for the band edges and the permittivity, and pydefect 0.10.1 for the correction", "known_error": "Twenty-nine levels of Ti to Cu, nearly all in tetrahedral semiconductors, were 0.2 eV from measured ones on average, but both in gaps of over 3.5 eV were 0.8 too high; formation energies were 0.5 eV off for Schottky and Frenkel pairs, nearly all in halides, and a like calculation of neutral oxygen vacancies was 0.8 eV off. All those tests but the oxygen vacancies' had VASP's energies for the supercells, and not our DFT code's. The cells weren't relaxed again in our DFT code, which would usually change the energies only slightly. A capture's relaxation and emission peak are more sensitive to that."}, "notes": ["Charges from +1 to −3 were calculated, in a supercell of 54 atoms whose images lie 9.6 Å apart. There, at one mean-value k-point, away from Γ, VASP relaxed 24 defect structures with PBEsol, and then, with r²SCAN, the best at each charge that the defect held. A relaxation stops, often at its first step in the second functional, once it is predicted to gain under 4 meV more in the first or 8 meV in the second, and that gain is counted. One that runs out of steps may have up to 50 meV left. The size correction (after Kumagai and Oba) uses a static permittivity of 20 to 33 by axis.", "Where V has a partly filled d or f shell, its levels are less sure, since r²SCAN misplaces such a shell.", "Only the nearest neighbours are listed, so longer bonds may be left out. In such a compound of Ti, HSE06's gap may be too wide as well as too narrow, and the levels' depths err with it. The edges' error also passes into the formation energies of charged states, and of those with a shallow or localised carrier.", "The remaining notes are on the crystal's structure and ground state.", "The gap in r²SCAN is typically 20 to 30% too narrow, by our tests."], "caution": "Some of these results are doubtful; see the notes after them.", "values": {"host_band_gap_eV": 4.03, "stable_charges": [1, 0, -1], "transition_levels": [{"charges": "+1/0", "above_valence_band_eV": 1.97, "below_conduction_band_eV": 2.06}, {"charges": "0/-1", "above_valence_band_eV": 2.84, "below_conduction_band_eV": 1.19}], "formation_energy_with_fermi_level_at_valence_band_top_eV": {"+1": -1.81, "0": 0.16, "-1": 2.99}, "formation_energy_with_fermi_level_in_mid_gap_eV": 0.16, "growth_for_these_energies": {"favours_the_defect": "most", "chemical_potentials_from_elements_at_0_K_eV": {"V": -5.94, "Ti": -8.11}, "in_equilibrium_with": ["O₂ gas at 1000 K and 1 bar", "elemental Se", "solid V₂O₃(SeO₃)₂ from the Materials Project"]}, "unpaired_electrons": {"+1": 0, "0": 1, "-1": 2}, "capture_of_a_carrier": {"charge_before": 1, "captures": "electron", "zero_phonon_line_eV": 2.06, "relaxation_energy_eV": 0.7, "mean_phonon_energy_meV": 92, "huang_rhys_factor": 7.7, "classical_barrier_to_nonradiative_capture_eV": 0.65, "emission_peak_if_radiative_eV": 1.35, "emission_width_at_300_K_eV": 0.62}}, "structure": {"cell": {"a": 4.772, "b": 8.333, "c": 6.846, "beta": 110.92}, "sites": [["Ti", "2a", 0, 0, 0], ["Se", "4e", 0.3655, 0.1419, 0.6786], ["O", "4e", 0.1003, 0.053, 0.7526], ["O", "4e", 0.26, 0.1615, 0.1715], ["O", "4e", 0.3342, 0.6538, 0.5931]], "relaxed_in": "r²SCAN", "starting_structure": "a measured one from the Crystallography Open Database"}, "ground_state": {"method": "r²SCAN", "program": "our DFT code", "energy_above_hull_meV_per_atom": 0, "magnetic_order": "none"}, "notes_on_the_results": {"notes": ["Aligned by the mean electrostatic potential, HSE06's valence-band top lies 0.60 eV below r²SCAN's, and its conduction-band bottom 0.51 eV above r²SCAN's, whose gap is 2.92 eV with the supercell's settings. Unless it is said below, a deep level stays put while those edges move, so its depth changes by that edge's shift.", "The formation energies and levels are from single points in our DFT code with r²SCAN, at the same k-point, on the structures that VASP relaxed: the perfect cell's and the defect's at charges of +1, 0, −1 and −3. The elements' energies are our DFT code's too, as the chemical potentials are. The structures, the spins, the orbitals that decide which states count and the relaxation that follows a capture are VASP's. So are r²SCAN's own gap and band edges above, and the energy by which the perfect crystal traps a carrier, which therefore compares only roughly with the energies here. Any other structure's energy is VASP's, plus the two codes' difference at the nearest of those charges.", "At a charge of +1, it has 6 O at 1.84 to 1.90 Å, where Ti had 6 O at 1.92 to 1.97 Å. At a charge of 0, with one unpaired electron and 87% of the atoms' spin on one V, it has 6 O at 1.91 to 1.95 Å, where Ti had 6 O at 1.92 to 1.97 Å. At a charge of −1, with two unpaired electrons and 91% of the atoms' spin on one V, it has 6 O at 1.98 to 2.02 Å, where Ti had 6 O at 1.92 to 1.97 Å.", "At a charge of +1 the defect can capture an electron from the conduction-band bottom, which frees 2.06 eV. The atoms then move, by 2.0 amu^½ Å in mass-weighted distance, and give 0.70 eV to phonons, so the emission peaks at 1.35 eV. Of that relaxation, 0.37 eV is the correction for the cell's size, mostly for the ions' polarisation beyond it. The motion and its forces are only those within the cell. By the forces that set off that motion, the phonons' mean energy is 92 meV, and so the Huang–Rhys factor is 7.7. That makes the band 0.60 eV wide at half its height in the cold, and 0.62 eV at 300 K. The two states' parabolas cross 0.65 eV up, which is the classical barrier to capture without light. Any error in HSE06's gap passes into these energies. Stiff modes rule the phonons' mean energy, so the Huang–Rhys factor is a lower bound. This isn't the light of a transition within V's own d or f shells, which wasn't calculated. The electron is taken from its band's edge, though by this method it first traps itself in this crystal, by 0.46 eV, which would lower the zero-phonon line by as much. In our tests in GaN, this method's emission peaks were 0.15 to 0.9 eV too low.", "With the Fermi level at the valence-band top, the formation energy is 13.65 eV at a charge of −3. By these runs that charge is never stable, and in a larger cell the defect may not keep it.", "O₂ is taken as no richer than at 1000 K and 1 bar, and all else is at 0 K. With the Fermi level less than 1.81 eV above the valence-band top, or less than 1.03 eV below the conduction-band bottom, its energy is below zero, so it would form until it had pushed the Fermi level back."]}, "run_times": {"this_property": ["Our DFT code, r²SCAN single point, 6 runs: from 12 s (18 atoms, 40 k-points) to 54 s (54 atoms, 1 k-point, spin-polarised, charged cell) on 4 vCPUs, summing to 2.5 min.", "Our DFT code, HSE06 single point with band energies (18 atoms, 40 k-points, bands at 5 k-points): 81 s on 16 vCPUs (AMD EPYC).", "Our DFT code, r²SCAN single point with band energies (18 atoms, 90 k-points, bands at 4 k-points): 23 s on 4 vCPUs (Intel Xeon).", "Our DFT code, r²SCAN DFPT Γ-point phonons, permittivity and Born charges with their ground state (18 atoms, 60 k-points, further k-points of its own for the field's response): 32 s on 16 vCPUs (AMD EPYC).", "pydefect, finite-size charge corrections, 25 runs: 2 to 4 s each on 4 vCPUs (Intel Xeon), summing to 55 s.", "Its runs, timed or not, include those on the perfect crystal, and any on an element, but not those behind its hull of competing phases."]}}